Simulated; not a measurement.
{"series": "Guests at the coincidence interface of Rh(111) with two sheets of graphene", "what_changes": "the guest", "about": "These values are gathered from the members' own records, and the series may have further members that aren't given here. A pair of members is compared in the methods that have both. The methods disagree on it if two put it in opposite orders, each by more than any stated margin, and it's otherwise too close to tell if one is within that margin. Signs are counted likewise. A percentage is null where the mean size is within the margin. Agreement between methods doesn't show that they're right.", "quantities": [{"quantity": "segregation energy, in eV: the guest's lowest form at the interface less its lowest in the bulk, so negative where it's bound", "methods_and_checks": ["r²SCAN+rVV10 relaxations, from a learned potential's search, with the other methods as single points on those structures, scaled to their own lattices. They're at 0 K, with one guest in a small periodic cell. In our tests on 6 cases at interfaces, twice the area moved the lowest segregation energy by 0.04 eV on average (8% of the mean size, and at most 0.11 eV), and the change in the work of separation by 0.07 eV on average (8% of the mean size, and at most 0.18 eV). Harder searches on other potentials found a form over 0.05 eV lower, in the bulk or at the interface, in none of 20 random cases, and on the faces in 4 of 20. None of those tests had a compound wire or SiO2. Too few measurements could be compared to pass or fail our segregation energies at interfaces. Against the only one, a loosely measured enthalpy at Al's interface with Al₂O₃, r²SCAN bound the guest too weakly, by 57% of the measured size."], "members": [{"member": "H", "note": "In RPBE+D4, at the interface, the program questioned a state or an energy (dispersion_reference_change).", "r²SCAN+rVV10": -0.78, "rev-vdW-DF2": -0.75, "RPBE+D4": -0.59}, {"member": "B", "note": "In RPBE+D4, at the interface, the program questioned a state or an energy (dispersion_reference_change).", "r²SCAN+rVV10": -0.49, "rev-vdW-DF2": -0.38, "RPBE+D4": -0.75}, {"member": "C", "note": "In RPBE+D4, at the interface, the program questioned a state or an energy (dispersion_reference_change).", "r²SCAN+rVV10": -0.46, "rev-vdW-DF2": -0.41, "RPBE+D4": -0.41}, {"member": "O", "note": "In RPBE+D4, at the interface, the program questioned a state or an energy (dispersion_reference_change).", "r²SCAN+rVV10": -3.02, "rev-vdW-DF2": -2.97, "RPBE+D4": -3.36}, {"member": "F", "note": "In RPBE+D4, at the interface, the program questioned a state or an energy (dispersion_reference_change).", "r²SCAN+rVV10": -3.22, "rev-vdW-DF2": -3.06, "RPBE+D4": -3.46}, {"member": "Mg", "note": "In RPBE+D4, at the interface, the program questioned a state or an energy (dispersion_reference_change).", "r²SCAN+rVV10": -0.62, "rev-vdW-DF2": -0.65, "RPBE+D4": -1.24}, {"member": "Al", "note": "In RPBE+D4, at the interface, the program questioned a state or an energy (dispersion_reference_change).", "r²SCAN+rVV10": -0.33, "rev-vdW-DF2": -0.27, "RPBE+D4": -0.32}, {"member": "Si", "note": "In RPBE+D4, at the interface, the program questioned a state or an energy (dispersion_reference_change).", "r²SCAN+rVV10": -0.54, "rev-vdW-DF2": -0.56, "RPBE+D4": -0.51}, {"member": "P", "note": "In RPBE+D4, at the interface, the program questioned a state or an energy (dispersion_reference_change).", "r²SCAN+rVV10": -1.29, "rev-vdW-DF2": -1.21, "RPBE+D4": -1.2}, {"member": "Cl", "note": "In rev-vdW-DF2, at the interface, there's no value. Another form or spin state lies over 0.05 eV below r²SCAN+rVV10's lowest there, in that method. In RPBE+D4, at the interface, the program questioned a state or an energy (dispersion_reference_change).", "r²SCAN+rVV10": -2.95, "RPBE+D4": -2.95}, {"member": "Ti", "note": "In RPBE+D4, at the interface, the program questioned a state or an energy (dispersion_reference_change).", "r²SCAN+rVV10": -0.48, "rev-vdW-DF2": -0.43, "RPBE+D4": -0.5}, {"member": "Mn", "note": "In RPBE+D4, at the interface, the program questioned a state or an energy (dispersion_reference_change).", "r²SCAN+rVV10": -0.27, "rev-vdW-DF2": -0.21, "RPBE+D4": -0.25}, {"member": "Co", "note": "In RPBE+D4, at the interface, the program questioned a state or an energy (dispersion_reference_change).", "r²SCAN+rVV10": -0.29, "rev-vdW-DF2": -0.18, "RPBE+D4": -0.19}, {"member": "Ni", "note": "In RPBE+D4, at the interface, the program questioned a state or an energy (dispersion_reference_change).", "r²SCAN+rVV10": -0.23, "rev-vdW-DF2": -0.07, "RPBE+D4": -0.06}, {"member": "Cu", "note": "In RPBE+D4, at the interface, the program questioned a state or an energy (dispersion_reference_change).", "r²SCAN+rVV10": -0.37, "rev-vdW-DF2": -0.4, "RPBE+D4": -0.46}, {"member": "Mo", "note": "In RPBE+D4, at the interface, the program questioned a state or an energy (dispersion_reference_change).", "r²SCAN+rVV10": -0.4, "rev-vdW-DF2": -0.36, "RPBE+D4": -0.4}, {"member": "Ru", "note": "In RPBE+D4, at the interface, the program questioned a state or an energy (dispersion_reference_change).", "r²SCAN+rVV10": -0.12, "rev-vdW-DF2": -0.11, "RPBE+D4": -0.13}, {"member": "Ta", "note": "In RPBE+D4, at the interface, the program questioned a state or an energy (dispersion_reference_change).", "r²SCAN+rVV10": -0.48, "rev-vdW-DF2": -0.43, "RPBE+D4": -0.54}, {"member": "W", "note": "In RPBE+D4, at the interface, the program questioned a state or an energy (dispersion_reference_change).", "r²SCAN+rVV10": -0.42, "rev-vdW-DF2": -0.38, "RPBE+D4": -0.4}], "agreement": {"margin": 0.05, "all methods": {"on_each_member's_sign": {"agree": 19, "disagree": 0}, "on_each_pair's_order": {"agree": 139, "disagree": 4, "too_close_to_tell": 28}}, "RPBE+D4 against r²SCAN+rVV10": {"on_each_member's_sign": {"agree": 19, "disagree": 0}, "on_each_pair's_order": {"agree": 145, "disagree": 3, "too_close_to_tell": 23}, "mean_difference": -0.0505, "mean_absolute_difference_as_percent_of_the_mean_size": 13.8, "mean_absolute_difference_in_changes_between_members_as_percent_of_their_mean_size": 21.7}, "rev-vdW-DF2 against r²SCAN+rVV10": {"on_each_member's_sign": {"agree": 18, "disagree": 0}, "on_each_pair's_order": {"agree": 128, "disagree": 0, "too_close_to_tell": 25}, "mean_difference": 0.0544, "mean_absolute_difference_as_percent_of_the_mean_size": 8.3, "mean_absolute_difference_in_changes_between_members_as_percent_of_their_mean_size": 8.1}}}, {"quantity": "change in the ideal work of separation, in eV for each guest, when the interface is parted into two free faces, with the guest on the face of the wire", "methods_and_checks": ["r²SCAN+rVV10 relaxations, from a learned potential's search, with the other methods as single points on those structures, scaled to their own lattices. They're at 0 K, with one guest in a small periodic cell. In our tests on 6 cases at interfaces, twice the area moved the lowest segregation energy by 0.04 eV on average (8% of the mean size, and at most 0.11 eV), and the change in the work of separation by 0.07 eV on average (8% of the mean size, and at most 0.18 eV). Harder searches on other potentials found a form over 0.05 eV lower, in the bulk or at the interface, in none of 20 random cases, and on the faces in 4 of 20. None of those tests had a compound wire or SiO2. This sort missed its lab check, of the sign of a guest's effect on adhesion. With the guest in the lowest form that counted on either face, r²SCAN (in some cases r²SCAN+rVV10) had the right sign in 12 of 13 cases where it lowers a measured adhesion, and in 6 of 11 where it raises one (3 of 11 before we found values on oxides' faces unsound, and stopped counting them). With the guest kept on the wire's face those were 9 of 13 and 9 of 11. Most of the measurements are loose, and a bare face can be far more reactive than a real one."], "members": [{"member": "H", "note": "In RPBE+D4, at the interface, the program questioned a state or an energy (dispersion_reference_change). The host's moves on the faces count from a stored cell, which moves by up to 0.5 Å with no guest. In r²SCAN+rVV10, on the faces, the cell without the guest is magnetic, which may be an artefact. In RPBE+D4, on the faces, the program questioned a state or an energy (dispersion_reference_change).", "r²SCAN+rVV10": -0.09, "rev-vdW-DF2": -0.06, "RPBE+D4": -0.15}, {"member": "C", "note": "In RPBE+D4, at the interface, the program questioned a state or an energy (dispersion_reference_change). The host's moves on the faces count from a stored cell, which moves by up to 0.3 Å with no guest. In r²SCAN+rVV10, on the faces, the cell without the guest is magnetic, which may be an artefact. In RPBE+D4, on the faces, the program questioned a state or an energy (dispersion_reference_change). In r²SCAN+rVV10, on the faces, the final single point has forces of up to 0.47 eV/Å, so the form may lie somewhat lower.", "r²SCAN+rVV10": -0.3, "rev-vdW-DF2": -0.22, "RPBE+D4": -0.32}, {"member": "O", "note": "In RPBE+D4, at the interface, the program questioned a state or an energy (dispersion_reference_change). The host's moves on the faces count from a stored cell, which moves by up to 0.5 Å with no guest. In r²SCAN+rVV10, on the faces, the cell without the guest is magnetic, which may be an artefact. In RPBE+D4, on the faces, the program questioned a state or an energy (dispersion_reference_change).", "r²SCAN+rVV10": -0.31, "rev-vdW-DF2": -0.28, "RPBE+D4": -0.45}, {"member": "F", "note": "In RPBE+D4, at the interface, the program questioned a state or an energy (dispersion_reference_change). The host's moves on the faces count from a stored cell, which moves by up to 0.5 Å with no guest. In r²SCAN+rVV10, on the faces, the cell without the guest is magnetic, which may be an artefact. In RPBE+D4, on the faces, the program questioned a state or an energy (dispersion_reference_change).", "r²SCAN+rVV10": -0.63, "rev-vdW-DF2": -0.6, "RPBE+D4": -0.96}, {"member": "Mg", "note": "In RPBE+D4, at the interface, the program questioned a state or an energy (dispersion_reference_change). The host's moves on the faces count from a stored cell, which moves by up to 0.3 Å with no guest. In r²SCAN+rVV10, on the faces, the cell without the guest is magnetic, which may be an artefact. In RPBE+D4, on the faces, the program questioned a state or an energy (dispersion_reference_change).", "r²SCAN+rVV10": -0.15, "rev-vdW-DF2": -0.12, "RPBE+D4": -0.23}, {"member": "Al", "note": "In RPBE+D4, at the interface, the program questioned a state or an energy (dispersion_reference_change). The host's moves on the faces count from a stored cell, which moves by up to 0.3 Å with no guest. In r²SCAN+rVV10, on the faces, the cell without the guest is magnetic, which may be an artefact. In RPBE+D4, on the faces, the program questioned a state or an energy (dispersion_reference_change).", "r²SCAN+rVV10": 0.02, "rev-vdW-DF2": -0.04, "RPBE+D4": -0.09}, {"member": "Si", "note": "In RPBE+D4, at the interface, the program questioned a state or an energy (dispersion_reference_change). The host's moves on the faces count from a stored cell, which moves by up to 0.3 Å with no guest. In r²SCAN+rVV10, on the faces, the cell without the guest is magnetic, which may be an artefact. In RPBE+D4, on the faces, the program questioned a state or an energy (dispersion_reference_change).", "r²SCAN+rVV10": -0.04, "rev-vdW-DF2": -0.02, "RPBE+D4": -0.13}, {"member": "P", "note": "In RPBE+D4, at the interface, the program questioned a state or an energy (dispersion_reference_change). The host's moves on the faces count from a stored cell, which moves by up to 0.3 Å with no guest. In r²SCAN+rVV10, on the faces, the cell without the guest is magnetic, which may be an artefact. In RPBE+D4, on the faces, the program questioned a state or an energy (dispersion_reference_change).", "r²SCAN+rVV10": -0.58, "rev-vdW-DF2": -0.58, "RPBE+D4": -0.14}, {"member": "Cl", "note": "In rev-vdW-DF2, at the interface, there's no value. Another form or spin state lies over 0.05 eV below r²SCAN+rVV10's lowest there, in that method. In RPBE+D4, at the interface, the program questioned a state or an energy (dispersion_reference_change). The host's moves on the faces count from a stored cell, which moves by up to 0.3 Å with no guest. In r²SCAN+rVV10, on the faces, the cell without the guest is magnetic, which may be an artefact. In RPBE+D4, on the faces, the program questioned a state or an energy (dispersion_reference_change).", "r²SCAN+rVV10": -2.12, "RPBE+D4": -2.26}, {"member": "Ti", "note": "In RPBE+D4, at the interface, the program questioned a state or an energy (dispersion_reference_change). The host's moves on the faces count from a stored cell, which moves by up to 0.3 Å with no guest. In r²SCAN+rVV10, on the faces, the cell without the guest is magnetic, which may be an artefact. In RPBE+D4, on the faces, the program questioned a state or an energy (dispersion_reference_change).", "r²SCAN+rVV10": 0.03, "rev-vdW-DF2": 0.01, "RPBE+D4": 0.04}, {"member": "Mn", "note": "In RPBE+D4, at the interface, the program questioned a state or an energy (dispersion_reference_change). The host's moves on the faces count from a stored cell, which moves by up to 0.5 Å with no guest. In r²SCAN+rVV10, on the faces, the cell without the guest is magnetic, which may be an artefact. In RPBE+D4, on the faces, the program questioned a state or an energy (dispersion_reference_change).", "r²SCAN+rVV10": -0.03, "rev-vdW-DF2": 0.01, "RPBE+D4": -0.1}, {"member": "Co", "note": "In RPBE+D4, at the interface, the program questioned a state or an energy (dispersion_reference_change). The host's moves on the faces count from a stored cell, which moves by up to 0.5 Å with no guest. In r²SCAN+rVV10, on the faces, the cell without the guest is magnetic, which may be an artefact. In RPBE+D4, on the faces, the program questioned a state or an energy (dispersion_reference_change).", "r²SCAN+rVV10": 0.01, "rev-vdW-DF2": 0.01, "RPBE+D4": -0.02}, {"member": "Ni", "note": "In RPBE+D4, at the interface, the program questioned a state or an energy (dispersion_reference_change). The host's moves on the faces count from a stored cell, which moves by up to 0.5 Å with no guest. In r²SCAN+rVV10, on the faces, the cell without the guest is magnetic, which may be an artefact. In RPBE+D4, on the faces, the program questioned a state or an energy (dispersion_reference_change).", "r²SCAN+rVV10": 0.01, "rev-vdW-DF2": 0.0, "RPBE+D4": -0.04}, {"member": "Cu", "note": "In RPBE+D4, at the interface, the program questioned a state or an energy (dispersion_reference_change). The host's moves on the faces count from a stored cell, which moves by up to 0.3 Å with no guest. In r²SCAN+rVV10, on the faces, the cell without the guest is magnetic, which may be an artefact. In RPBE+D4, on the faces, the program questioned a state or an energy (dispersion_reference_change).", "r²SCAN+rVV10": 0.0, "rev-vdW-DF2": 0.0, "RPBE+D4": -0.03}, {"member": "Mo", "note": "In RPBE+D4, at the interface, the program questioned a state or an energy (dispersion_reference_change). The host's moves on the faces count from a stored cell, which moves by up to 0.3 Å with no guest. In r²SCAN+rVV10, on the faces, the cell without the guest is magnetic, which may be an artefact. In RPBE+D4, on the faces, the program questioned a state or an energy (dispersion_reference_change).", "r²SCAN+rVV10": 0.03, "rev-vdW-DF2": 0.02, "RPBE+D4": 0.07}, {"member": "Ru", "note": "In RPBE+D4, at the interface, the program questioned a state or an energy (dispersion_reference_change). The host's moves on the faces count from a stored cell, which moves by up to 0.3 Å with no guest. In r²SCAN+rVV10, on the faces, the cell without the guest is magnetic, which may be an artefact. In RPBE+D4, on the faces, the program questioned a state or an energy (dispersion_reference_change).", "r²SCAN+rVV10": 0.01, "rev-vdW-DF2": 0.01, "RPBE+D4": 0.02}, {"member": "Ta", "note": "In RPBE+D4, at the interface, the program questioned a state or an energy (dispersion_reference_change). The host's moves on the faces count from a stored cell, which moves by up to 0.3 Å with no guest. In r²SCAN+rVV10, on the faces, the cell without the guest is magnetic, which may be an artefact. In RPBE+D4, on the faces, the program questioned a state or an energy (dispersion_reference_change).", "r²SCAN+rVV10": 0.05, "rev-vdW-DF2": 0.03, "RPBE+D4": 0.13}, {"member": "W", "note": "In RPBE+D4, at the interface, the program questioned a state or an energy (dispersion_reference_change). The host's moves on the faces count from a stored cell, which moves by up to 0.3 Å with no guest. In r²SCAN+rVV10, on the faces, the cell without the guest is magnetic, which may be an artefact. In RPBE+D4, on the faces, the program questioned a state or an energy (dispersion_reference_change).", "r²SCAN+rVV10": 0.04, "rev-vdW-DF2": 0.02, "RPBE+D4": 0.07}], "agreement": {"margin": 0.05, "all methods": {"on_each_member's_sign": {"agree": 7, "disagree": 0, "too_close_to_tell": 11}, "on_each_pair's_order": {"agree": 86, "disagree": 3, "too_close_to_tell": 64}}, "RPBE+D4 against r²SCAN+rVV10": {"on_each_member's_sign": {"agree": 7, "disagree": 0, "too_close_to_tell": 11}, "on_each_pair's_order": {"agree": 95, "disagree": 3, "too_close_to_tell": 55}, "mean_difference": -0.03, "mean_absolute_difference_as_percent_of_the_mean_size": 39.6, "mean_absolute_difference_in_changes_between_members_as_percent_of_their_mean_size": 35.0}, "rev-vdW-DF2 against r²SCAN+rVV10": {"on_each_member's_sign": {"agree": 6, "disagree": 0, "too_close_to_tell": 11}, "on_each_pair's_order": {"agree": 77, "disagree": 0, "too_close_to_tell": 59}, "mean_difference": 0.00706, "mean_absolute_difference_as_percent_of_the_mean_size": 17.2, "mean_absolute_difference_in_changes_between_members_as_percent_of_their_mean_size": 16.5}}}, {"quantity": "change in the ideal work of separation, in eV for each guest, when the interface is parted into two free faces, with the guest on the face of the other material", "methods_and_checks": ["r²SCAN+rVV10 relaxations, from a learned potential's search, with the other methods as single points on those structures, scaled to their own lattices. They're at 0 K, with one guest in a small periodic cell. In our tests on 6 cases at interfaces, twice the area moved the lowest segregation energy by 0.04 eV on average (8% of the mean size, and at most 0.11 eV), and the change in the work of separation by 0.07 eV on average (8% of the mean size, and at most 0.18 eV). Harder searches on other potentials found a form over 0.05 eV lower, in the bulk or at the interface, in none of 20 random cases, and on the faces in 4 of 20. None of those tests had a compound wire or SiO2. This sort missed its lab check, of the sign of a guest's effect on adhesion. With the guest in the lowest form that counted on either face, r²SCAN (in some cases r²SCAN+rVV10) had the right sign in 12 of 13 cases where it lowers a measured adhesion, and in 6 of 11 where it raises one (3 of 11 before we found values on oxides' faces unsound, and stopped counting them). With the guest kept on the wire's face those were 9 of 13 and 9 of 11. Most of the measurements are loose, and a bare face can be far more reactive than a real one."], "members": [{"member": "H", "note": "In RPBE+D4, at the interface, the program questioned a state or an energy (dispersion_reference_change). The host's moves on the faces count from a stored cell, which moves by up to 0.5 Å with no guest. In r²SCAN+rVV10, on the faces, the cell without the guest is magnetic, which may be an artefact. In RPBE+D4, on the faces, the program questioned a state or an energy (dispersion_reference_change).", "r²SCAN+rVV10": 1.93, "rev-vdW-DF2": 1.86, "RPBE+D4": 1.81}, {"member": "C", "note": "In RPBE+D4, at the interface, the program questioned a state or an energy (dispersion_reference_change). The host's moves on the faces count from a stored cell, which moves by up to 0.3 Å with no guest. In r²SCAN+rVV10, on the faces, the cell without the guest is magnetic, which may be an artefact. In RPBE+D4, on the faces, the program questioned a state or an energy (dispersion_reference_change). In r²SCAN+rVV10, on the faces, the final single point has forces of up to 0.47 eV/Å, so the form may lie somewhat lower.", "r²SCAN+rVV10": 5.87, "rev-vdW-DF2": 5.69, "RPBE+D4": 5.59}, {"member": "O", "note": "In RPBE+D4, at the interface, the program questioned a state or an energy (dispersion_reference_change). The host's moves on the faces count from a stored cell, which moves by up to 0.5 Å with no guest. In r²SCAN+rVV10, on the faces, the cell without the guest is magnetic, which may be an artefact. In RPBE+D4, on the faces, the program questioned a state or an energy (dispersion_reference_change).", "r²SCAN+rVV10": 2.99, "rev-vdW-DF2": 2.82, "RPBE+D4": 2.66}, {"member": "F", "note": "In RPBE+D4, at the interface, the program questioned a state or an energy (dispersion_reference_change). The host's moves on the faces count from a stored cell, which moves by up to 0.5 Å with no guest. In r²SCAN+rVV10, on the faces, the cell without the guest is magnetic, which may be an artefact. In RPBE+D4, on the faces, the program questioned a state or an energy (dispersion_reference_change).", "r²SCAN+rVV10": 1.4, "rev-vdW-DF2": 1.15, "RPBE+D4": 0.74}, {"member": "Mg", "note": "In RPBE+D4, at the interface, the program questioned a state or an energy (dispersion_reference_change). The host's moves on the faces count from a stored cell, which moves by up to 0.3 Å with no guest. In r²SCAN+rVV10, on the faces, the cell without the guest is magnetic, which may be an artefact. In RPBE+D4, on the faces, the program questioned a state or an energy (dispersion_reference_change).", "r²SCAN+rVV10": 3.01, "rev-vdW-DF2": 2.62, "RPBE+D4": 2.32}, {"member": "Al", "note": "In RPBE+D4, at the interface, the program questioned a state or an energy (dispersion_reference_change). The host's moves on the faces count from a stored cell, which moves by up to 0.3 Å with no guest. In r²SCAN+rVV10, on the faces, the cell without the guest is magnetic, which may be an artefact. In RPBE+D4, on the faces, the program questioned a state or an energy (dispersion_reference_change).", "r²SCAN+rVV10": 5.05, "rev-vdW-DF2": 4.39, "RPBE+D4": 5.15}, {"member": "Si", "note": "In RPBE+D4, at the interface, the program questioned a state or an energy (dispersion_reference_change). The host's moves on the faces count from a stored cell, which moves by up to 0.3 Å with no guest. In r²SCAN+rVV10, on the faces, the cell without the guest is magnetic, which may be an artefact. In RPBE+D4, on the faces, the program questioned a state or an energy (dispersion_reference_change).", "r²SCAN+rVV10": 6.21, "rev-vdW-DF2": 5.74, "RPBE+D4": 6.24}, {"member": "P", "note": "In RPBE+D4, at the interface, the program questioned a state or an energy (dispersion_reference_change). The host's moves on the faces count from a stored cell, which moves by up to 0.3 Å with no guest. In r²SCAN+rVV10, on the faces, the cell without the guest is magnetic, which may be an artefact. In RPBE+D4, on the faces, the program questioned a state or an energy (dispersion_reference_change).", "r²SCAN+rVV10": 5.06, "rev-vdW-DF2": 4.96, "RPBE+D4": 5.75}, {"member": "Cl", "note": "In rev-vdW-DF2, at the interface, there's no value. Another form or spin state lies over 0.05 eV below r²SCAN+rVV10's lowest there, in that method. In RPBE+D4, at the interface, the program questioned a state or an energy (dispersion_reference_change). The host's moves on the faces count from a stored cell, which moves by up to 0.3 Å with no guest. In r²SCAN+rVV10, on the faces, the cell without the guest is magnetic, which may be an artefact. In RPBE+D4, on the faces, the program questioned a state or an energy (dispersion_reference_change).", "r²SCAN+rVV10": 0.68, "RPBE+D4": 0.34}, {"member": "Ti", "note": "In RPBE+D4, at the interface, the program questioned a state or an energy (dispersion_reference_change). The host's moves on the faces count from a stored cell, which moves by up to 0.3 Å with no guest. In r²SCAN+rVV10, on the faces, the cell without the guest is magnetic, which may be an artefact. In RPBE+D4, on the faces, the program questioned a state or an energy (dispersion_reference_change).", "r²SCAN+rVV10": 6.57, "rev-vdW-DF2": 6.57, "RPBE+D4": 6.43}, {"member": "Mn", "note": "In RPBE+D4, at the interface, the program questioned a state or an energy (dispersion_reference_change). The host's moves on the faces count from a stored cell, which moves by up to 0.5 Å with no guest. In r²SCAN+rVV10, on the faces, the cell without the guest is magnetic, which may be an artefact. In RPBE+D4, on the faces, the program questioned a state or an energy (dispersion_reference_change).", "r²SCAN+rVV10": 4.21, "rev-vdW-DF2": 4.42, "RPBE+D4": 4.13}, {"member": "Co", "note": "In RPBE+D4, at the interface, the program questioned a state or an energy (dispersion_reference_change). The host's moves on the faces count from a stored cell, which moves by up to 0.5 Å with no guest. In r²SCAN+rVV10, on the faces, the cell without the guest is magnetic, which may be an artefact. In RPBE+D4, on the faces, the program questioned a state or an energy (dispersion_reference_change).", "r²SCAN+rVV10": 4.17, "rev-vdW-DF2": 4.24, "RPBE+D4": 4.59}, {"member": "Ni", "note": "In RPBE+D4, at the interface, the program questioned a state or an energy (dispersion_reference_change). The host's moves on the faces count from a stored cell, which moves by up to 0.5 Å with no guest. In r²SCAN+rVV10, on the faces, the cell without the guest is magnetic, which may be an artefact. In RPBE+D4, on the faces, the program questioned a state or an energy (dispersion_reference_change).", "r²SCAN+rVV10": 3.77, "rev-vdW-DF2": 3.28, "RPBE+D4": 3.9}, {"member": "Cu", "note": "In RPBE+D4, at the interface, the program questioned a state or an energy (dispersion_reference_change). The host's moves on the faces count from a stored cell, which moves by up to 0.3 Å with no guest. In r²SCAN+rVV10, on the faces, the cell without the guest is magnetic, which may be an artefact. In RPBE+D4, on the faces, the program questioned a state or an energy (dispersion_reference_change).", "r²SCAN+rVV10": 3.53, "rev-vdW-DF2": 3.22, "RPBE+D4": 3.57}, {"member": "Mo", "note": "In RPBE+D4, at the interface, the program questioned a state or an energy (dispersion_reference_change). The host's moves on the faces count from a stored cell, which moves by up to 0.3 Å with no guest. In r²SCAN+rVV10, on the faces, the cell without the guest is magnetic, which may be an artefact. In RPBE+D4, on the faces, the program questioned a state or an energy (dispersion_reference_change).", "r²SCAN+rVV10": 7.1, "rev-vdW-DF2": 7.75, "RPBE+D4": 7.38}, {"member": "Ru", "note": "In RPBE+D4, at the interface, the program questioned a state or an energy (dispersion_reference_change). The host's moves on the faces count from a stored cell, which moves by up to 0.3 Å with no guest. In r²SCAN+rVV10, on the faces, the cell without the guest is magnetic, which may be an artefact. In RPBE+D4, on the faces, the program questioned a state or an energy (dispersion_reference_change).", "r²SCAN+rVV10": 5.5, "rev-vdW-DF2": 5.51, "RPBE+D4": 5.6}, {"member": "Ta", "note": "In RPBE+D4, at the interface, the program questioned a state or an energy (dispersion_reference_change). The host's moves on the faces count from a stored cell, which moves by up to 0.3 Å with no guest. In r²SCAN+rVV10, on the faces, the cell without the guest is magnetic, which may be an artefact. In RPBE+D4, on the faces, the program questioned a state or an energy (dispersion_reference_change).", "r²SCAN+rVV10": 9.39, "rev-vdW-DF2": 9.23, "RPBE+D4": 8.94}, {"member": "W", "note": "In RPBE+D4, at the interface, the program questioned a state or an energy (dispersion_reference_change). The host's moves on the faces count from a stored cell, which moves by up to 0.3 Å with no guest. In r²SCAN+rVV10, on the faces, the cell without the guest is magnetic, which may be an artefact. In RPBE+D4, on the faces, the program questioned a state or an energy (dispersion_reference_change).", "r²SCAN+rVV10": 9.36, "rev-vdW-DF2": 9.6, "RPBE+D4": 9.45}], "agreement": {"margin": 0.05, "all methods": {"on_each_member's_sign": {"agree": 18, "disagree": 0}, "on_each_pair's_order": {"agree": 144, "disagree": 3, "too_close_to_tell": 6}}, "RPBE+D4 against r²SCAN+rVV10": {"on_each_member's_sign": {"agree": 18, "disagree": 0}, "on_each_pair's_order": {"agree": 146, "disagree": 2, "too_close_to_tell": 5}, "mean_difference": -0.0672, "mean_absolute_difference_as_percent_of_the_mean_size": 5.8, "mean_absolute_difference_in_changes_between_members_as_percent_of_their_mean_size": 14.5}, "rev-vdW-DF2 against r²SCAN+rVV10": {"on_each_member's_sign": {"agree": 17, "disagree": 0}, "on_each_pair's_order": {"agree": 130, "disagree": 0, "too_close_to_tell": 6}, "mean_difference": -0.122, "mean_absolute_difference_as_percent_of_the_mean_size": 5.2, "mean_absolute_difference_in_changes_between_members_as_percent_of_their_mean_size": 13.6}}}]}